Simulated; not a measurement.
{"formula": "Ag2CuNpO6", "space_group": "C2/m", "property": "electric field gradients and quadrupole couplings", "method": {"name": "r²SCAN+U (U = 3 eV on Cu)", "program": "dft", "known_error": "In our tests on 74 crystals, none a known magnet or with a U, 83 quadrupole couplings lay typically 10% from the measured ones, but small ones can be far off, and in four salts with nearly degenerate d orbitals Fe's Mössbauer splittings were mostly 1.6 to 3 times too large."}, "notes": ["The gradients are for atoms at rest. Vzz is the tensor's principal value of largest size. A coupling is the size of eQVzz/h, for the isotope's tabulated quadrupole moment Q (Stone, IAEA, INDC(NDS)-0833, 2021). A site's number counts its element's sites in the structure's order.", "Spin–orbit coupling is left out, which can move the gradients at and beside Np. In our tests it moved some heavy elements' by next to nothing, and Bi's in Bi₂Se₃ by over half.", "The gradients are those of the magnetic state, whose order, uneven filling of the orbitals or slight distortion can give a site a gradient or an asymmetry that the structure's symmetry forbids. Where it makes a site's atoms differ, the largest is given. An NQR line leaves out the hyperfine field of that order, which would split it.", "The remaining notes are on the crystal's structure and ground state.", "r²SCAN+U can choose the wrong magnetic order, or give one to a crystal that really has none."], "caution": "Some of these results are doubtful; see the notes after them.", "values": {"sites": {"Ag": {"Vzz_1e21_V_per_m2": -7.35, "asymmetry": 0.7}, "Cu": {"Vzz_1e21_V_per_m2": -8.83, "asymmetry": 0.06, "Vzz_axis": "along a", "isotope": "63Cu", "quadrupole_coupling_size_MHz": 47.0, "highest_NQR_line_MHz": 23.5}, "Np": {"Vzz_1e21_V_per_m2": null}, "O1": {"Vzz_1e21_V_per_m2": 4.41, "asymmetry": 0.01, "isotope": "17O", "quadrupole_coupling_size_MHz": 2.73, "highest_NQR_line_MHz": 0.819}, "O2": {"Vzz_1e21_V_per_m2": 7.7, "asymmetry": 0.14, "isotope": "17O", "quadrupole_coupling_size_MHz": 4.77, "highest_NQR_line_MHz": 1.42}}}, "structure": {"cell": {"a": 10.691, "b": 5.526, "c": 4.916, "beta": 114.63}, "sites": [["Ag", "4i", 0.2314, 0, 0.685], ["Cu", "2a", 0, 0, 0], ["Np", "2d", 0, 0.5, 0.5], ["O", "4i", 0.3273, 0, 0.1827], ["O", "8j", 0.0756, 0.2319, 0.2971]], "relaxed_in": "r²SCAN+U (U = 3 eV on Cu)", "starting_structure": "a calculated one from the Alexandria database"}, "ground_state": {"method": "r²SCAN+U", "program": "dft", "energy_above_hull_meV_per_atom": 78, "magnetic_order": "ferrimagnetic", "kind_of_order_is_decided_in_this_method": false}, "notes_on_the_results": {"notes": ["In 10²¹ V/m², Vzz comes out as +86.8 (asymmetry 0.01) at Np. That isn't given as a value, since the f shell may be partly filled, and this calculation can't be relied on for which of its orbitals are filled.", "By Löwdin's projections, Cu's d orbitals hold 9.24 electrons, and dxy + dx²−y² − (dxz + dyz)/2 − dz² is −0.61, with z along the axis of Vzz. These counts move charge from anions to cations, so they compare only between sites with like neighbours, and to about 0.03 electron. A positive imbalance makes Vzz more positive, but uneven p orbitals, which aren't counted, often outweigh it.", "At Ag, O1 and O2, a coarser mesh of k-points may change the gradient by up to a quarter, or by 0.04 × 10²¹ V/m² where it is small.", "The remaining notes are on the crystal's structure and ground state.", "The magnetic order is undecided, since the lowest states are too close to rank with confidence.", "The electrons with a U may settle in several states, and this is the lowest that a search found in this cell.", "The crystal comes out as a metal with its U, which suits insulators: a U favours moments, and an order of charges or orbitals that would open a gap can be missed."]}, "run_times": {"this_property": ["r²SCAN+U single point with electric field gradients, 2 runs (10 atoms, spin-polarised): 2.0 min (1,440 k-points) and 2.6 min (3,456 k-points) on 16 vCPUs (Intel Xeon).", "r²SCAN+U single point (10 atoms, 720 k-points, spin-polarised): 77 s on 16 vCPUs (Intel Xeon).", "Together these used 94 vCPU-minutes."]}}